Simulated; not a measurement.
{"material": "amorphous SiO₂/largely crystalline HfO₂ with an oxide layer of 75% B and 25% P", "family": "dipole layers between amorphous silica and largely crystalline hafnia", "design": {"dopant": "P", "codopant": "B", "share": 75}, "added_cations_1e14_per_cm2": {"B": 5.44, "P": 1.81}, "method": "Learned potentials made this structure. NEP89 quenched the two films, and PET-MAD relaxed them, and then, with every mass set to 25 u, melted the middle of the stack at 5000 K, held it at 3200 K for 4.5 ps, cooled it to 1400 K in 9 ps and then to 100 K, and relaxed it. r²SCAN at 500 eV (PAW, Γ point, dipole correction) then relaxed it for up to 12 steps, towards 0.12 eV/Å. Atoms tagged 0 stayed where the potentials put them, and those tagged 2 moved as one body. The undoped stacks' and crystalline oxides' values were calculated beforehand in the DFT code, with the same PAW files. A threshold shift is the vacuum step of a blank, which is the same stack with a layer of HfO₂, less this stack's. In trials with P alone, no chain of bonds joined the silica to the hafnia in 3 of 16 cells. The shift of such a cell is that of two separate faces with the oxide between them, and not of a bonded gate stack.", "check_against_measurements": "This method missed its check: for six elements, differences between mean shifts were 0.32 V off, where 0.25 was allowed and predicting no change gives 0.44. That supports a large change's direction, and not its size. The other quantities are unchecked. No measured shift was compared for B. No measured shift was compared for P.", "limits": "There is no silicon channel, gate metal or fixed charge, and the layer was put at the interface by hand. The potentials have no explicit long-range electrostatics. PET-MAD's energies favour large dipoles more than r²SCAN's do, so it probably exaggerates differences between layers. The slab's free faces can set its gap. The melt's height is fixed by an assumed volume for each oxide, which the added thickness mostly repeats.", "note": "This is one small glass. Its step scatters from glass to glass by 0.6 to 1.2 V, depending on the layer, so only the mean of many is a prediction. A state's shares are as the DFT code divides it among the atoms, and another division would give other shares.", "zero_of_the_shifts": "The blank only adds HfO₂ to HfO₂, which should shift nothing, yet its vacuum step lies 0.26 ± 0.05 V from that of the stack with no layer, for an unknown cause. So the zero of these shifts is unsure by about that much, and those from the blank were mostly more negative than the measured ones.", "threshold_shift_of_all_cells_V": {"mean": -0.31, "standard_error": 0.099, "cells": 124, "mean_from_the_stack_with_no_layer": -0.061}, "r2SCAN": {"vacuum_step_hafnia_less_silica_eV": -1.567, "slab_gap_eV": 3.691, "highest_filled_state_shares": {"O": 0.93, "Si": 0.0, "Hf": 0.01, "P": 0.05, "B": 0.0}, "lowest_empty_state_shares": {"O": 0.4, "Si": 0.0, "Hf": 0.6, "P": 0.0, "B": 0.0}, "threshold_shift_V": -0.356, "largest_force_left_eV_per_angstrom": 0.253, "dopants": {"B": {"effective_coordination_number": 2.98, "oxygen_bond_angstrom": 1.364, "share_of_its_oxygens_on_Si": 0.43, "share_of_its_oxygens_on_Hf": 0.21}, "P": {"effective_coordination_number": 3.9, "oxygen_bond_angstrom": 1.539, "share_of_its_oxygens_on_Si": 0.25, "share_of_its_oxygens_on_Hf": 0.5}}, "Si_O_Si_bridges": 44, "oxygens_on_one_Si": 8, "O_O_bonds": 0}, "structure_from_the_learned_potentials": {"cell_angstrom": [10.5, 10.5, 29.0], "elements": "O O O O O Si O Si O O O O Si O Si O Si O Si O O O O Si O Si Si Si O Si O O O Si O Si Si O Si Si O O Si O O Si O Si O O O O O O O Si Si O O O O Si O O O O O O Si O O Si O O O O Hf O Hf Hf Hf Hf O O O O O O O Hf O O O O O O Hf O Hf Hf O O O O O O Hf O O O O Hf O Hf O O O Hf O Hf O O O O Hf O O O O O Hf Hf Hf O O Hf Hf O O Hf O Hf Hf Hf P O B O O O O B O O B O O O B B O P O O B O", "tags": "1110100010101001100111111110100100011111110100100011001110100000010000101121112222212122212111212212111121221121212122222211221222121111121121121111111111111111111111", "positions_angstrom": [[4.208, 1.787, 10.311], [2.544, 7.443, 9.627], [5.087, 7.174, 9.853], [7.817, 4.798, 7.971], [0.21, 4.296, 12.072], [1.522, 1.25, 6.22], [5.402, 3.393, 7.714], [4.64, 0.647, 6.352], [6.012, 0.053, 12.806], [2.52, 8.545, 5.4], [3.842, 4.875, 9.689], [1.077, 5.396, 6.701], [4.473, 0.448, 9.441], [9.558, 6.74, 7.932], [8.636, 4.002, 6.815], [9.604, 0.999, 9.5], [3.179, 7.757, 12.594], [3.071, 0.876, 6.106], [10.462, 2.067, 8.574], [4.165, 8.872, 12.023], [1.666, 8.199, 12.409], [7.667, 7.004, 9.483], [3.105, 0.79, 12.525], [9.563, 5.356, 11.695], [0.269, 1.619, 11.803], [0.067, 8.307, 12.303], [5.626, 9.445, 11.695], [1.106, 8.886, 6.118], [6.462, 5.566, 11.312], [4.436, 5.568, 5.719], [0.708, 10.421, 5.658], [0.65, 3.051, 9.68], [4.964, 9.688, 5.718], [10.241, 6.297, 6.513], [1.336, 2.779, 5.615], [7.475, 0.588, 13.251], [3.696, 6.426, 10.194], [8.28, 0.894, 11.867], [3.642, 2.16, 11.799], [9.689, 0.615, 11.106], [3.444, 6.359, 11.804], [9.255, 5.036, 10.134], [2.011, 4.146, 6.247], [10.136, 9.567, 11.363], [1.316, 8.785, 7.744], [4.153, 4.334, 8.199], [2.422, 3.176, 11.606], [5.995, 3.208, 6.19], [0.04, 7.7, 5.735], [4.352, 5.691, 7.34], [10.008, 6.902, 11.75], [10.05, 8.461, 13.827], [7.597, 3.036, 6.084], [9.241, 5.176, 5.846], [3.047, 10.137, 9.402], [0.868, 3.046, 11.278], [6.511, 7.001, 10.576], [9.753, 3.099, 7.556], [6.699, 8.22, 11.641], [5.626, 4.54, 5.325], [3.855, 8.33, 7.639], [4.02, 8.399, 6.009], [4.667, 7.1, 5.273], [5.421, 1.825, 5.586], [1.115, 1.322, 7.765], [5.602, 10.103, 10.219], [2.792, 3.655, 7.6], [5.012, 0.698, 7.936], [2.661, 8.774, 8.662], [3.067, 4.83, 5.205], [4.788, 2.962, 12.614], [8.626, 5.834, 8.901], [2.637, 8.323, 16.314], [5.467, 3.276, 19.38], [2.247, 2.033, 23.794], [0.192, 2.589, 18.9], [3.943, 9.643, 19.708], [5.486, 8.399, 19.281], [7.497, 8.431, 23.366], [2.245, 5.845, 22.271], [0.496, 8.432, 23.369], [0.497, 3.181, 23.369], [7.497, 6.958, 21.978], [7.457, 0.192, 18.131], [0.496, 9.683, 21.784], [2.883, 5.921, 15.836], [0.497, 1.71, 21.979], [5.748, 7.286, 23.793], [0.497, 4.432, 21.786], [5.902, 6.871, 17.998], [9.244, 9.725, 23.74], [4.37, 5.632, 17.984], [7.851, 2.603, 18.955], [0.147, 8.258, 17.788], [9.246, 2.033, 23.792], [2.556, 3.414, 19.125], [3.997, 8.431, 23.37], [7.496, 1.708, 21.978], [5.932, 1.563, 18.428], [5.746, 5.844, 22.271], [0.203, 5.466, 17.976], [4.001, 0.701, 18.3], [5.818, 5.757, 20.148], [8.156, 9.855, 14.02], [2.246, 7.284, 23.795], [9.288, 8.095, 19.993], [5.746, 0.595, 22.268], [9.246, 7.284, 23.794], [5.839, 0.322, 20.156], [2.367, 8.526, 19.491], [3.994, 4.431, 21.788], [0.494, 9.234, 19.596], [7.496, 9.682, 21.783], [1.177, 9.749, 16.255], [3.994, 9.681, 21.785], [4.977, 7.438, 16.214], [2.244, 9.726, 23.743], [2.246, 0.596, 22.269], [0.497, 6.959, 21.98], [9.246, 0.596, 22.268], [5.746, 2.035, 23.793], [5.746, 4.476, 23.745], [9.834, 9.853, 15.677], [2.227, 5.667, 20.197], [7.496, 3.18, 23.369], [3.997, 1.709, 21.98], [3.961, 4.446, 14.322], [3.996, 6.957, 21.982], [7.494, 4.432, 21.786], [2.243, 4.476, 23.746], [7.338, 4.385, 19.667], [9.247, 5.845, 22.27], [7.52, 9.351, 19.605], [6.238, 2.007, 16.476], [9.249, 0.185, 20.012], [2.072, 1.626, 18.545], [3.987, 4.739, 19.626], [9.246, 4.474, 23.742], [2.18, 0.477, 20.174], [9.208, 1.337, 18.207], [5.747, 9.726, 23.742], [0.673, 4.487, 19.541], [9.298, 6.837, 18.383], [3.996, 3.18, 23.37], [7.493, 2.544, 15.678], [0.581, 0.175, 18.065], [2.458, 0.796, 13.744], [1.943, 1.371, 16.486], [6.092, 4.726, 13.455], [7.656, 8.056, 17.994], [3.635, 7.553, 14.142], [3.17, 4.636, 15.38], [7.57, 4.001, 15.626], [9.228, 5.348, 20.087], [6.967, 5.098, 12.498], [8.757, 1.877, 16.325], [1.948, 10.247, 14.418], [2.416, 2.086, 14.284], [4.931, 4.034, 13.447], [9.331, 9.403, 14.512], [2.546, 3.62, 16.069], [3.563, 7.312, 15.662], [7.36, 1.882, 14.218], [7.507, 5.576, 18.084], [2.305, 2.352, 15.593], [8.314, 5.077, 12.69]]}, "structure_after_r2SCAN": {"cell_angstrom": [10.5, 10.5, 29.0], "elements": "O O O O O Si O Si O O O O Si O Si O Si O Si O O O O Si O Si Si Si O Si O O O Si O Si Si O Si Si O O Si O O Si O Si O O O O O O O Si Si O O O O Si O O O O O O Si O O Si O O O O Hf O Hf Hf Hf Hf O O O O O O O Hf O O O O O O Hf O Hf Hf O O O O O O Hf O O O O Hf O Hf O O O Hf O Hf O O O O Hf O O O O O Hf Hf Hf O O Hf Hf O O Hf O Hf Hf Hf P O B O O O O B O O B O O O B B O P O O B O", "tags": "1110100010101001100111111110100100011111110100100011001110100000010000101121112222212122212111212212111121221121212122222211221222121111121121121111111111111111111111", "positions_angstrom": [[4.188, 1.907, 10.186], [2.571, 7.466, 9.654], [5.132, 7.224, 9.897], [7.817, 4.798, 7.971], [0.231, 4.22, 12.042], [1.522, 1.25, 6.22], [5.402, 3.393, 7.714], [4.64, 0.647, 6.352], [6.221, 0.104, 12.899], [2.52, 8.545, 5.4], [3.877, 4.918, 9.687], [1.077, 5.396, 6.701], [4.466, 0.498, 9.439], [9.558, 6.74, 7.932], [8.636, 4.002, 6.815], [9.634, 1.001, 9.521], [3.352, 7.778, 12.683], [3.071, 0.876, 6.106], [10.462, 2.067, 8.574], [4.309, 8.922, 12.125], [1.822, 8.222, 12.652], [7.69, 6.98, 9.537], [3.346, 0.876, 12.459], [9.743, 5.4, 11.606], [0.468, 1.555, 11.754], [0.284, 8.264, 12.169], [5.732, 9.565, 11.756], [1.106, 8.886, 6.118], [6.45, 5.737, 11.526], [4.436, 5.568, 5.719], [0.708, 10.421, 5.658], [0.701, 3.046, 9.656], [4.964, 9.688, 5.718], [10.241, 6.297, 6.513], [1.336, 2.779, 5.615], [7.716, 0.52, 13.374], [3.74, 6.464, 10.214], [8.571, 0.631, 11.995], [3.761, 2.278, 11.717], [9.905, 0.524, 11.08], [3.516, 6.409, 11.826], [9.29, 5.013, 10.1], [2.011, 4.146, 6.247], [10.505, 9.51, 11.153], [1.316, 8.785, 7.744], [4.153, 4.334, 8.199], [2.499, 3.25, 11.608], [5.995, 3.208, 6.19], [0.04, 7.7, 5.735], [4.352, 5.691, 7.34], [10.436, 6.843, 11.507], [9.857, 8.391, 13.47], [7.597, 3.036, 6.084], [9.241, 5.176, 5.846], [3.069, 10.138, 9.407], [0.961, 3.022, 11.248], [6.55, 7.084, 10.642], [9.753, 3.099, 7.556], [6.818, 8.366, 11.599], [5.626, 4.54, 5.325], [3.855, 8.33, 7.639], [4.02, 8.399, 6.009], [4.667, 7.1, 5.273], [5.421, 1.825, 5.586], [1.115, 1.322, 7.765], [5.606, 10.261, 10.307], [2.792, 3.655, 7.6], [5.012, 0.698, 7.936], [2.661, 8.774, 8.662], [3.067, 4.83, 5.205], [4.955, 3.065, 12.466], [8.626, 5.834, 8.901], [3.018, 8.307, 16.332], [5.969, 3.306, 19.451], [2.732, 2.061, 23.8], [0.678, 2.643, 18.864], [4.412, 9.702, 19.709], [5.933, 8.446, 19.273], [7.982, 8.459, 23.373], [2.73, 5.872, 22.278], [0.981, 8.46, 23.375], [0.982, 3.208, 23.375], [7.982, 6.986, 21.985], [7.921, 0.234, 18.149], [0.981, 9.71, 21.79], [3.306, 5.884, 15.92], [0.982, 1.737, 21.985], [6.232, 7.314, 23.799], [0.982, 4.46, 21.792], [6.363, 6.897, 18.018], [9.729, 9.753, 23.746], [4.904, 5.581, 17.968], [8.342, 2.657, 18.962], [0.597, 8.307, 17.807], [9.73, 2.061, 23.799], [3.042, 3.432, 19.142], [4.482, 8.458, 23.376], [7.98, 1.736, 21.985], [6.41, 1.62, 18.446], [6.23, 5.872, 22.277], [0.691, 5.517, 18.0], [4.488, 0.762, 18.308], [6.298, 5.817, 20.147], [8.28, 9.88, 14.36], [2.731, 7.312, 23.801], [9.762, 8.134, 20.007], [6.23, 0.623, 22.274], [9.731, 7.312, 23.8], [6.319, 0.358, 20.166], [2.84, 8.588, 19.483], [4.479, 4.458, 21.794], [0.96, 9.284, 19.602], [7.981, 9.709, 21.789], [1.578, 9.739, 16.23], [4.479, 9.708, 21.792], [5.363, 7.448, 16.229], [2.729, 9.754, 23.749], [2.73, 0.623, 22.276], [0.981, 6.987, 21.986], [9.731, 0.624, 22.274], [6.231, 2.063, 23.8], [6.23, 4.504, 23.751], [10.33, 9.545, 15.469], [2.722, 5.699, 20.199], [7.981, 3.208, 23.375], [4.481, 1.736, 21.986], [4.347, 4.456, 14.34], [4.481, 6.985, 21.989], [7.979, 4.459, 21.792], [2.728, 4.503, 23.752], [7.818, 4.429, 19.678], [9.731, 5.873, 22.276], [7.979, 9.39, 19.614], [6.754, 2.159, 16.528], [9.725, 0.23, 20.019], [2.539, 1.662, 18.526], [4.471, 4.753, 19.635], [9.73, 4.502, 23.748], [2.642, 0.528, 20.166], [9.679, 1.383, 18.226], [6.232, 9.754, 23.748], [1.162, 4.524, 19.548], [9.763, 6.874, 18.397], [4.481, 3.208, 23.376], [8.021, 2.552, 15.668], [1.011, 0.21, 18.044], [2.788, 0.836, 13.722], [2.417, 1.325, 16.476], [6.51, 4.493, 13.499], [8.111, 8.091, 18.02], [3.957, 7.471, 14.171], [3.609, 4.612, 15.439], [8.285, 3.988, 15.582], [9.708, 5.391, 20.098], [7.176, 5.201, 12.561], [9.236, 1.761, 16.29], [2.373, 10.26, 14.406], [2.735, 2.126, 14.278], [5.245, 3.994, 13.418], [9.498, 9.277, 14.44], [3.063, 3.56, 16.14], [3.948, 7.288, 15.698], [7.726, 1.901, 14.228], [7.972, 5.603, 18.088], [2.736, 2.331, 15.602], [8.518, 5.401, 12.639]]}, "run_times": ["melt and quench of 2 cells with the learned potential PET-MAD, 64 runs (166 atoms): 1,981 to 5,864 s each on 4 vCPUs (AMD EPYC, Intel Xeon).", "r²SCAN relaxation, 127 runs (166 atoms): 99 to 917 s each on 16 vCPUs (AMD EPYC, Intel Xeon).", "HSE06 single point, 4 runs (166 atoms): 399 to 1,049 s each on 16 vCPUs (AMD EPYC, Intel Xeon)."]}